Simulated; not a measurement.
{"formula": "CaTcO3", "space_group": "Pnma", "property": "electric field gradients and quadrupole couplings", "method": {"name": "r²SCAN", "program": "dft", "known_error": "In our tests on 74 crystals, none a known magnet or with a U, 83 quadrupole couplings lay typically 10% from the measured ones, but small ones can be far off, and in four salts with nearly degenerate d orbitals Fe's Mössbauer splittings were mostly 1.6 to 3 times too large."}, "notes": ["The gradients are for atoms at rest. Vzz is the tensor's principal value of largest size. A coupling is the size of eQVzz/h, for the isotope's tabulated quadrupole moment Q (Stone, IAEA, INDC(NDS)-0833, 2021). A site's number counts its element's sites in the structure's order.", "The gradients are those of the magnetic state, whose order, uneven filling of the orbitals or slight distortion can give a site a gradient or an asymmetry that the structure's symmetry forbids. Where it makes a site's atoms differ, the largest is given. An NQR line leaves out the hyperfine field of that order, which would split it.", "The remaining notes are on the crystal's structure and ground state.", "r²SCAN can choose the wrong magnetic order, or give one to a crystal that really has none."], "caution": "The crystal's structure or ground state is in some doubt; see the notes after the results.", "values": {"sites": {"Ca": {"Vzz_1e21_V_per_m2": -2.14, "asymmetry": 0.05, "isotope": "43Ca", "quadrupole_coupling_size_MHz": 2.11, "highest_NQR_line_MHz": 0.452}, "Tc": {"Vzz_1e21_V_per_m2": -0.85, "asymmetry": 0.66, "isotope": "99Tc", "quadrupole_coupling_size_MHz": 2.66, "highest_NQR_line_MHz": 0.427}, "O1": {"Vzz_1e21_V_per_m2": 7.23, "asymmetry": 0.05, "Vzz_axis": "along b", "isotope": "17O", "quadrupole_coupling_size_MHz": 4.47, "highest_NQR_line_MHz": 1.34}, "O2": {"Vzz_1e21_V_per_m2": 7.14, "asymmetry": 0.18, "Vzz_axis": "at 15° to its shortest bond (to Tc)", "isotope": "17O", "quadrupole_coupling_size_MHz": 4.42, "highest_NQR_line_MHz": 1.32}}}, "structure": {"cell": {"a": 5.559, "b": 7.723, "c": 5.397}, "sites": [["Ca", "4c", 0.0539, 0.25, 0.4869], ["Tc", "4a", 0, 0, 0], ["O", "4c", 0.4728, 0.25, 0.5925], ["O", "8d", 0.2041, 0.5476, 0.7007]], "relaxed_in": "r²SCAN", "starting_structure": "a measured one from the Crystallography Open Database"}, "ground_state": {"method": "r²SCAN", "program": "dft", "energy_above_hull_meV_per_atom": 0, "magnetic_order": "antiferromagnetic"}, "notes_on_the_results": {"notes": ["By Löwdin's projections, O1's p orbital along the axis of Vzz holds 1.54 electrons, and the two across it 1.73 each on average; O2's p orbital along the axis of Vzz holds 1.54 electrons, and the two across it 1.73 each on average. These counts move charge from anions to cations, so they compare only between sites with like neighbours, and to about 0.03 electron. In our tests an imbalance of under 0.2 electron followed the gradient poorly.", "The remaining notes are on the crystal's structure and ground state.", "Without a U, the gap in r²SCAN of a compound with moments on an open d shell can be several times too narrow."]}, "run_times": {"this_property": ["r²SCAN single point with electric field gradients (20 atoms, 180 k-points, spin-polarised): 25 s on 16 vCPUs (AMD EPYC).", "r²SCAN single point (20 atoms, 180 k-points, spin-polarised): 31 s on 16 vCPUs (AMD EPYC).", "Together these used 15 vCPU-minutes."]}}